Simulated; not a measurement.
{"material": "amorphous Mo₆₀Si₄₀", "nominal_atomic_percent": {"Mo": 60.0, "Si": 40.0}, "how_its_cells_were_made": "The learned potential PET-MAD-S 1.6 cooled 6 melts of about 100 atoms (starting temperature 2300 to 2400 K) at 25 to 27 K/ps, with its pressure corrected to DFT's, to 45% of their starting temperature, and then to 300 K in a few ps. VASP, in r²SCAN at one k-point, without spin, then relaxed each glass's atoms and volume at 0 K. So fast a quench leaves more disorder than a real glass has, and the composition may really crystallise or unmix.", "cell": "Number 6 of 6. One cell's values scatter about the glass's.", "atoms_in_the_cell": {"Mo": 60, "Si": 40}, "structure": {"method": "A learned potential's quench, relaxed in r²SCAN by VASP.", "cubic_cell_side_angstrom": 11.372, "positions_angstrom": {"Mo": [[9.32, 0.81, 0.8], [0.7, 6.07, 3.06], [9.42, 4.94, 3.86], [7.1, 0.18, 10.34], [1.97, 7.28, 5.37], [4.81, 0.03, 0.18], [0.55, 8.36, 1.35], [10.84, 3.44, 8.14], [7.39, 2.0, 3.56], [4.65, 9.08, 2.06], [6.79, 6.27, 7.24], [6.42, 1.81, 8.09], [0.29, 1.69, 1.8], [6.78, 9.19, 6.33], [1.26, 8.33, 9.94], [0.35, 10.81, 11.02], [2.66, 0.29, 6.96], [1.5, 3.96, 0.51], [7.08, 3.43, 5.91], [8.21, 10.87, 7.85], [5.84, 3.05, 10.63], [5.53, 5.95, 9.84], [2.61, 4.59, 4.96], [7.92, 4.2, 8.64], [9.99, 2.69, 5.4], [1.61, 2.04, 9.0], [2.97, 6.63, 0.62], [7.59, 6.64, 4.76], [5.04, 0.57, 2.96], [2.56, 2.37, 2.71], [4.8, 3.14, 3.98], [9.82, 7.73, 10.88], [0.26, 4.92, 6.09], [7.37, 8.6, 9.21], [9.41, 9.36, 1.58], [2.92, 10.91, 9.9], [7.4, 7.67, 2.25], [5.63, 0.73, 5.68], [9.57, 0.02, 3.65], [3.7, 5.93, 7.2], [10.5, 9.14, 8.48], [2.76, 8.9, 7.75], [0.79, 0.41, 4.45], [2.97, 9.87, 4.53], [5.02, 6.16, 2.98], [4.02, 2.64, 6.68], [2.38, 11.0, 2.27], [10.06, 0.72, 9.4], [10.02, 6.34, 8.45], [9.96, 4.72, 10.6], [10.92, 0.62, 6.89], [8.28, 3.6, 1.36], [10.63, 7.31, 5.65], [5.36, 10.72, 8.52], [1.27, 5.27, 9.41], [0.37, 9.05, 3.79], [4.51, 8.72, 10.35], [7.22, 10.66, 2.13], [4.73, 7.67, 5.19], [9.74, 9.97, 5.75]], "Si": [[5.5, 7.14, 0.67], [3.57, 4.35, 10.54], [7.96, 6.3, 9.95], [3.19, 6.83, 9.39], [5.14, 8.01, 7.98], [8.83, 2.08, 7.59], [11.32, 10.74, 2.08], [6.76, 1.58, 1.13], [9.74, 2.46, 2.98], [2.69, 7.8, 2.99], [8.69, 5.99, 1.04], [4.18, 1.65, 9.22], [0.38, 6.22, 0.2], [9.1, 10.07, 10.47], [0.55, 3.49, 3.84], [10.72, 4.3, 1.68], [9.84, 7.37, 3.2], [8.37, 2.49, 10.39], [5.43, 4.17, 8.08], [3.24, 1.13, 4.68], [5.29, 5.16, 5.41], [3.01, 4.81, 2.44], [5.75, 9.87, 4.16], [0.94, 7.09, 7.66], [2.2, 1.41, 0.16], [4.43, 2.52, 1.17], [0.92, 10.8, 8.58], [6.22, 4.94, 0.89], [1.25, 2.41, 6.16], [2.19, 4.04, 7.6], [8.14, 0.71, 5.62], [4.51, 9.96, 6.39], [6.89, 4.53, 3.33], [2.68, 9.33, 0.49], [11.14, 2.47, 10.77], [9.09, 5.03, 6.45], [8.71, 8.01, 7.06], [6.66, 9.27, 0.22], [8.07, 9.27, 4.07], [0.87, 9.69, 6.22]]}}, "density": {"method": "The volume that VASP's r²SCAN gave after the learned potential's quench.", "known_error": "Against 31 measured amorphous metals it was 3% high on average, and its root-mean-square error in a change was 9%.", "g_per_cm3": 7.77}, "resistivity": {"method": "Calculated by the Kubo–Greenwood formula, in r²SCAN without spin, by our plane-wave PAW DFT code, at 500 eV on a shifted 3×3×3 mesh. The formula's delta function is broadened to a half-width of 0.1 eV at 1/e of its height. The conductivity is averaged over the axes. The structure is VASP's relaxed one, with no thermal motion, so the temperature enters only by the Fermi function. Spin–orbit coupling, localisation beyond the cell, and a real sample's impurities, voids and surfaces are left out.", "known_error": "It narrowly missed our bar on 93 measured amorphous metals with under 40% of Mn, Fe and Co. It was about 10% low on average, and the root-mean-square error of the logarithm was 26% (32% among films), against 53% for one constant. By a split made afterwards, the 71 that are based on transition metals give 21% against 28%, with 83% of clearly different pairs in the right order, where our bar is 85%. All ten that measure over 300 µΩ cm came out at 0.4 to 0.7 of that. Only one of the 93 held nitrogen, and none was a boride or phosphide of an early transition metal.", "at_300_k_microohm_cm": 173.0, "at_other_broadenings_microohm_cm": {"0.05 eV": 178.0, "0.2 eV": 159.0, "0.4 eV": 157.0}, "notes_on_the_results": {"cautions": ["Among the checked alloys that were calculated at 100 to 200 µΩ cm, one constant did as well as this method (22%), so a small difference from another such alloy may not be real."]}}, "density_of_states": {"method": "Our sums over the same levels, in r²SCAN without spin, by our plane-wave PAW DFT code, each broadened by exp(−x²/s²) with s = 0.15 eV, and counting both spins.", "known_error": "It wasn't checked against measurements. A measured Sommerfeld coefficient is larger than the bare one, by the electrons' coupling to vibrations and spins.", "at_the_fermi_level_per_ev_and_atom": 0.61}, "run_times": ["r²SCAN ground state and Kubo–Greenwood sums in our DFT code (100 atoms): 164 s on 16 vCPUs (AMD EPYC)."]}